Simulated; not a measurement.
{"formula": "K2Co3(SO4)3(OH)2·2H2O", "space_group": "Cmc2_1", "property": "a calculation that gave no result", "of": {"calculation": "magnetocrystalline anisotropy", "settings": {"functional": "r2SCAN", "self-consistent": false}}, "method": {"name": "magnetocrystalline anisotropy, for the crystal as relaxed in r²SCAN+U (U = 2.3 eV on Co)", "program": "dft"}, "notes": ["The remaining notes are on the crystal's structure and ground state.", "In our tests on oxides, the gap in r²SCAN with a U missed measured ones by 0.5 eV on average, and was about as often too wide as too narrow.", "r²SCAN+U can choose the wrong magnetic order, or give one to a crystal that really has none."], "caution": "The crystal's structure or ground state is in some doubt; see the notes after the results.", "structure": {"cell": {"a": 17.808, "b": 7.582, "c": 9.752}, "sites": [["K", "8b", 0.1928, 0.0462, 0], ["Co", "4a", 0, 0.1976, 0.2626], ["Co", "8b", 0.0862, 0.4663, 0.5472], ["H", "4a", 0, 0.2024, 0.5126], ["H", "4a", 0, 0.4718, 0.7623], ["H", "8b", 0.0868, 0.1734, 0.7061], ["H", "8b", 0.1662, 0.2626, 0.7118], ["S", "4a", 0, 0.1822, 0.9419], ["S", "8b", 0.1755, 0.3031, 0.2751], ["O", "4a", 0, 0.0625, 0.0619], ["O", "4a", 0, 0.0782, 0.8125], ["O", "4a", 0, 0.312, 0.4614], ["O", "4a", 0, 0.4528, 0.1826], ["O", "8b", 0.0682, 0.2932, 0.942], ["O", "8b", 0.1168, 0.1628, 0.2684], ["O", "8b", 0.1239, 0.2353, 0.6506], ["O", "8b", 0.1598, 0.4264, 0.3882], ["O", "8b", 0.1778, 0.3985, 0.142], ["O", "8b", 0.2485, 0.2177, 0.2995]], "relaxed_in": "r²SCAN+U (U = 2.3 eV on Co)", "starting_structure": "a measured one from the Crystallography Open Database"}, "ground_state": {"method": "r²SCAN+U", "program": "dft", "energy_above_hull_meV_per_atom": 0, "magnetic_order": "ferrimagnetic", "kind_of_order_is_decided_in_this_method": false}, "notes_on_the_results": {"notes": ["The anisotropy is not settled, since the spins' response to spin–orbit coupling comes out unstable. An unstable response may be the method's fault, or the calculated collinear order may be no minimum.", "The remaining notes are on the crystal's structure and ground state.", "The magnetic order is undecided, since the lowest states are too close to rank with confidence."]}, "run_times": {"this_calculation": ["r²SCAN single point with force-theorem magnetic anisotropy, stopped by an error, 3 runs (60 atoms, 3×3×3 k-mesh, spin-polarised): 5.2 to 11 min each on 16 vCPUs (AMD EPYC), summing to 24 min."]}}